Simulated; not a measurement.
{"reaction": "[Ru(C₅H₇O₂)(H₂O)₄]⁺ ⇌ [Ru(C₅H₇O₂)(OH)(H₂O)₃] + H⁺", "what": "Loss of a proton from Ru(II) with 1 × acetylacetonate, at a net charge of +1", "ligand": {"name": "acetylacetonate", "as_a_neutral_molecule": "C₅H₈O₂", "SMILES_without_its_movable_protons,_and_with_its_donors_numbered": "CC(=[O:1])[CH-:3]C(C)=[O:2]"}, "about": "An equilibrium in water at 25 °C and infinite dilution, of the sort that decides what wet etches, cleans and polishes dissolve and keep in solution. A complex here has one central atom, and is given in its lowest form found, with whatever number of bound waters that has. Ions and ligands are crossed to fill series, so many of these species would really precipitate, polymerise or react further, or form too slowly to be seen, and none of that is considered.", "series": ["Loss of a proton from M(II) with 1 × acetylacetonate, at a net charge of +1", "Loss of a proton from Ru(II) with 1 × L, at a net charge of +1", "Loss of a proton from Ru(II) with n × acetylacetonate, at a net charge of +2 − n", "Loss of a proton from Ru(II) with 1 × acetylacetonate, at a net charge of q"], "method": {"solvent": "There are two models of the water, both inside a continuum. The fuller one gives each solute 12 explicit outer waters, beyond any that are bound to its centre. The other has no outer waters. The continuum has no hydrogen bonds, and hydrates small or highly charged ions too weakly, so without outer waters a reaction that neutralises charge is often too favourable by many powers of ten.", "structures": "The learned potential OrbMol-v2, with a cheap continuum and corrections from DFT, searched the number of bound waters, the donors, the protons' places, the shape and the conformation. The lowest forms were then relaxed in B3LYP-D4 by PySCF, in C-PCM water with SMD's radii, with def2-SVP on H to F, def2-TZVP on heavier atoms (less the main groups' f functions), and diffuse functions on N, chalcogens and halogens. They were ranked by their free energy in ωB97M-V, the main method, less 8 kJ/mol for each bound water, which is our estimate of its gain from outer waters. The lowest was given outer waters, as were any close second and any likely form with one or two more bound waters, which may last only among outer ones. The lowest of those was then taken, by that method and the potential's vibrations, or by DFT's own where those were in doubt. It's used in every method. The model with no outer waters uses the form from which that cluster was begun, which needn't be its own lowest. Except under its clusters, a species is described below as it is with no outer waters.", "outer_waters": "The learned potential searched about 250 arrangements of the outer waters on that form, and B3LYP-D4 relaxed the whole of the likeliest cluster in which the solute keeps its protons and ligands. Its vibrations are from one-sided differences of DFT's forces, less the potential's estimate of their anharmonic error. A solute X has the chemical potential of X(H₂O)₁₂, less that of (H₂O)₁₂ at a twelfth of the liquid's concentration. One minimum so stands for the liquid's many arrangements. Bound waters may come off as it relaxes, which leaves more than 12 outer ones, and those further ones are subtracted at water's own chemical potential. The solute's conformation isn't searched again among the waters, so it may keep an inner hydrogen bond that they would really open. A free ligand, or an ion with only water's ligands, usually has the mean of two or three independent searches. Any CCSD(T) value with outer waters is ωB97M-V's, plus what CCSD(T) changes in the reaction without them, in which each proton is for this counted as H₃O⁺ less H₂O. There is none if a species has another form among the waters.", "free_energies": "All methods share the terms for nuclear motion: a rigid rotor with B3LYP-D4's unscaled harmonic vibrations, from differences of its forces, with Grimme's free-rotor entropy for modes under about 100 cm⁻¹. Small imaginary wavenumbers, which waters' nearly free turns often give, count as real. The terms include the spin's multiplicity and the symmetry number, which for a complex and its clusters is that of its donors on the nearest ideal polyhedron, halved if it's chiral and its ligand isn't. A linear complex has the whole molecule's, if that is larger. Other forms, conformers and orbital degeneracy aren't counted. Solutes are at 1 mol/L, and water is the pure liquid.", "energies": "Final energies are single points by PySCF, in the def2-TZVPD basis with density fitting, in SMD's continuum of water at 25 °C, with SMD18's radii for Br and I and at least 2 Å for each metal. Elements past Kr have def2's scalar-relativistic core potentials, and there is no other relativity, no spin–orbit coupling and no counterpoise correction. The second continuum is C-PCM, with 1.2 times the van der Waals radii (1.32 Å for H, and at least 2.4 Å for metals) and no surface tensions. The values in a vacuum are on the same structures. There most ions with two or more negative charges don't bind their last electrons, which only the basis holds in. CCSD(T) is a composite estimate of its basis limit in a vacuum, with ωB97M-V's solvation energy added: Hartree–Fock in quadruple zeta, MP2's correlation extrapolated from triple and quadruple zeta (both by PySCF), and Psi4's DLPNO-CCSD(T) less its local MP2 in triple zeta, with its normal cut-offs, but for a tight one on pairs and looser ones on triples. The bases are jun-cc-pV(n+d)Z for H, B to F and Al to Cl, cc-pwCVnZ for the d block, and aug-cc-pwCVnZ less its highest diffuse shell for the heavier p block, with core potentials from Cu on. The d block's outer cores and the heavier p block's d shells are correlated, and other cores are frozen. On 14 small reactions of ours, the local approximation was 0.014 eV (0.6% of their mean size) from canonical CCSD(T) on average, and at most 0.04 eV (3%), and bound every complex a little too weakly. ", "water": "With outer waters, a water molecule's chemical potential is the step from (H₂O)₁₂ to (H₂O)₁₃, by the means of about 16 searches of each. Without them, it's that of one molecule in the continuum, at 55.34 mol/L.", "protons": "With outer waters, the proton's chemical potential is calculated, as the step from (H₂O)₁₂ to H⁺(H₂O)₁₂. Without them it isn't calculated: its hydration free energy is −1112.5 kJ/mol, which Tissandier and colleagues derived from measurements (as given by Kelly, Cramer and Truhlar, J. Phys. Chem. B 111, 408).", "properties": "Charges, spins and Wiberg's bond orders are of ωB97M-V's orbitals in SMD, in intrinsic atomic orbitals that are built on the free atoms' Hartree–Fock orbitals. The frontier levels are that calculation's too, where the lowest empty one is often a diffuse state, and the dipole is about the centre of mass.", "tests": "Of 464 species that were searched again with twice the starts, 13 came out over 14 kJ/mol lower with outer waters, which is 2.5 powers of ten in a constant, and 13 as much higher. The largest fall was 25 kJ/mol. Of 925 searches of outer waters on ions that had several, 1 ended over 25 kJ/mol above their middle one, or the lower of two. Such a stray is left out, but wouldn't be noticed in a complex with a ligand, which nearly always has only one. In 189 reactions with no outer waters, ωB97M-V/def2-QZVPPD was 2.9 kJ/mol from the main method on average (4.2% of their free energies' mean size). In 189 reactions with no outer waters, ωB97M-V by Psi4 was 0.9 kJ/mol from the main method on average (1.3% of their free energies' mean size).", "runs": "The runs below include those on rival forms, whose warnings needn't apply to the forms that are used."}, "doubts": ["Some of these results are doubtful; see the notes after them."], "results": [{"model": "with 12 outer waters", "equation": "[Ru(C₅H₇O₂)(H₂O)₄]⁺ ⇌ [Ru(C₅H₇O₂)(OH)(H₂O)₃] + H⁺", "known_error": "Against 183 pKa values of complexes and oxoacids that were measured, or follow from measured constants, ωB97M-V's values with 12 outer waters were 1.6 powers of ten off on average (26% of their mean size), with a mean error of −0.3. The other methods' average misses were: PBE0-D3(BJ) 2.2, r²SCAN-D4 2.6, CCSD(T) 2.1 (on 81). Between like-charged cases that differ only in the ion or the ligand, the 1548 changes were off by 55% of their measured mean size, and 90% of the 1221 of a power of ten or more had the right sign. Within one oxidation state, the 563 changes were off by 80% of their measured mean size, and 85% of the 362 of a power of ten or more had the right sign. The check of ωB97M-V, whose marks were 2 powers of ten, 50% and 85%, was missed. For the 50 with this case's charges, the mean error was −0.1, with a standard deviation of 2.5. Too few have this ion or this ligand to give an error for those.", "scatter": "Independent searches of one solute's outer waters scatter by about 6 kJ/mol, which here is a standard deviation of about 1.4 in the value.", "pKa": {"ωB97M-V": 10.0, "PBE0-D3(BJ)": 7.8, "r²SCAN-D4": 6.4, "CCSD(T)": 10.1}, "agreement": "The 4 methods agree in sign, and span 3.7, or 37% of ωB97M-V's value. They share the structures and the model of the water, whose errors aren't in that spread."}, {"model": "with no outer waters", "equation": "[Ru(C₅H₇O₂)(H₂O)₄]⁺ ⇌ [Ru(C₅H₇O₂)(OH)(H₂O)₃] + H⁺", "known_error": "Against 184 pKa values of complexes and oxoacids that were measured, or follow from measured constants, ωB97M-V's values with no outer waters were 3.7 powers of ten off on average (61% of their mean size), with a mean error of −1.6. The other methods' average misses were: PBE0-D3(BJ) 3.7, r²SCAN-D4 3.6, LC-ωPBE-D3(BJ) 3.8, CCSD(T) 4.3 (on 98). Between like-charged cases that differ only in the ion or the ligand, the 1583 changes were off by 91% of their measured mean size, and 87% of the 1256 of a power of ten or more had the right sign. Within one oxidation state, the 564 changes were off by 118% of their measured mean size, and 85% of the 363 of a power of ten or more had the right sign. The check of ωB97M-V, whose marks were 2 powers of ten, 50% and 85%, was missed. For the 50 with this case's charges, the mean error was −2.6, with a standard deviation of 3.1. Too few have this ion or this ligand to give an error for those.", "pKa": {"ωB97M-V": 11.2, "PBE0-D3(BJ)": 12.9, "r²SCAN-D4": 10.4, "LC-ωPBE-D3(BJ)": 14.1, "CCSD(T)": 12.9}, "agreement": "The 5 methods agree in sign, and span 3.7, or 33% of ωB97M-V's value. They share the structures and the model of the water, whose errors aren't in that spread.", "in_another_continuum": {"ωB97M-V in C-PCM": 11.9}}], "free_energy's_parts_kJ_per_mol": {"ωB97M-V energy in a vacuum": 1063.5, "ωB97M-V SMD solvation": 168.3, "the protons' cited hydration": -1112.5, "B3LYP-D4 nuclear motion, with spin and symmetry": -55.6, "total with no outer waters": 63.7, "ωB97M-V change to the model with outer waters": -6.4, "total with 12 outer waters": 57.3}, "species": [{"species": "[Ru(C₅H₇O₂)(H₂O)₄]⁺", "spin": "singlet", "spins_tried": ["singlet"], "coordination_number": 6, "shape": "octahedral", "opposite_each_other": ["H₂O and H₂O", "H₂O and carbonyl O of C₅H₇O₂", "H₂O and carbonyl O of C₅H₇O₂"], "bonds_to_the_centre": [{"donor": "carbonyl O of C₅H₇O₂", "B3LYP-D4_lengths_Å": [2.021, 2.023], "ωB97M-V_bond_orders": [0.41, 0.41]}, {"donor": "H₂O", "B3LYP-D4_lengths_Å": [2.141, 2.144, 2.178, 2.181], "ωB97M-V_bond_orders": [0.28, 0.28, 0.24, 0.24]}], "ωB97M-V_charges_e": {"Ru": 0.9, "C₅H₇O₂": -0.53, "H₂O, on average": 0.16}, "most_positive_proton": {"on": "O", "ωB97M-V_charge_e": 0.433, "B3LYP-D4_bond_length_Å": 0.972}, "ωB97M-V_levels_eV": {"highest filled": -7.694, "lowest empty": 0.503}, "ωB97M-V_dipole_D": 8.89, "ωB97M-V_SMD_solvation_energy_kJ_per_mol": -301.8, "CCSD_T1_diagnostic": 0.0166, "B3LYP-D4_zero_point_energy_kJ_per_mol": 558.6, "symmetry_number": 2, "searched": {"relaxations by the learned potential": 660, "constitutions ranked by DFT": 38, "forms that DFT began to relax": 5}, "B3LYP-D4_harmonic_wavenumbers_cm⁻¹": "144i 57i 57 61 70 71 87 118 120 121 125 143 154 167 186 234 244 253 265 304 353 357 374 384 435 463 518 524 542 565 572 621 652 664 675 681 684 694 812 947 966 1024 1034 1035 1040 1227 1292 1361 1365 1402 1424 1425 1429 1461 1545 1564 1590 1591 1592 1596 3031 3032 3104 3104 3153 3154 3210 3728 3731 3735 3736 3798 3803 3807 3808", "B3LYP-D4_atoms_Å": "Ru 0.000 0.000 0.000; C 4.015 -0.746 -1.356; C 2.628 -0.997 -0.820; O 1.902 0.052 -0.683; C 2.231 -2.314 -0.513; C 0.995 -2.755 0.002; C 0.784 -4.224 0.269; O -0.007 -2.003 0.277; H 4.554 -0.065 -0.677; H 3.947 -0.242 -2.334; H 4.591 -1.673 -1.467; H 2.977 -3.089 -0.691; H 1.670 -4.823 0.024; H -0.073 -4.586 -0.323; H 0.529 -4.373 1.331; O -2.070 0.010 0.690; O -0.072 2.153 -0.319; O 0.734 0.240 2.000; O -0.700 -0.306 -2.000; H 0.125 -0.098 2.678; H -1.074 0.496 -2.401; H 0.794 2.523 -0.560; H -2.219 0.554 1.481; H 0.894 1.167 2.243; H 0.015 -0.577 -2.601; H -2.377 -0.879 0.936; H -0.358 2.667 0.454", "its_clusters_with_outer_waters": [{"hydrogen_bonds_given_to_the_outer_waters": 7, "hydrogen_bonds_taken_from_them": 5, "ωB97M-V_charge_on_them_e": 0.22, "B3LYP-D4_bonds_to_the_centre_Å": {"carbonyl O of C₅H₇O₂": [2.04, 2.041], "H₂O": [2.14, 2.151, 2.178, 2.179]}, "ωB97M-V_chemical_potential_less_that_with_no_outer_waters_kJ_per_mol": -27.4}], "the_first_cluster's_B3LYP-D4_atoms_Å": "Ru 0.000 0.000 0.000; C 4.047 -1.048 -1.140; C 2.653 -1.193 -0.590; O 1.942 -0.123 -0.616; C 2.224 -2.438 -0.094; C 0.982 -2.758 0.486; C 0.742 -4.144 1.021; O -0.003 -1.944 0.620; H 4.588 -0.277 -0.567; H 3.996 -0.700 -2.185; H 4.609 -1.988 -1.099; H 2.952 -3.247 -0.140; H 1.588 -4.815 0.829; H -0.170 -4.565 0.568; H 0.568 -4.089 2.109; O -2.084 0.158 0.616; O -0.068 2.085 -0.626; O 0.674 0.587 1.957; O -0.599 -0.654 -1.948; H -0.044 0.517 2.654; H -1.568 -0.540 -2.068; H 0.723 2.293 -1.179; H -2.254 1.002 1.124; H 0.954 1.516 1.969; H -0.177 -0.123 -2.681; H -2.289 -0.573 1.244; H -0.026 2.708 0.147; O -3.277 -0.002 -1.779; H -3.059 -0.009 -0.814; H -4.121 -0.466 -1.883; O 0.538 0.788 -3.911; H 1.209 1.308 -3.420; H -0.140 1.449 -4.190; O -2.032 -1.945 2.361; H -1.272 -2.188 1.775; H -2.610 -2.720 2.414; O 2.217 2.059 -2.093; H 2.370 1.249 -1.542; H 3.021 2.597 -2.041; O -3.591 4.007 0.048; H -3.253 3.518 -0.748; H -4.511 4.240 -0.147; O -1.459 2.590 -4.557; H -1.136 3.469 -4.806; H -1.836 2.700 -3.649; O -0.126 3.769 1.470; H -0.564 4.618 1.195; H 0.636 4.008 2.018; O -2.410 2.614 -1.973; H -2.852 1.735 -1.992; H -1.558 2.439 -1.503; O -2.469 2.393 2.012; H -3.034 2.945 1.425; H -1.593 2.839 1.970; O 2.780 -0.954 3.017; H 2.051 -0.425 2.626; H 2.903 -0.577 3.901; O -1.276 0.339 3.759; H -1.900 1.007 3.420; H -1.634 -0.517 3.437; O -1.642 5.847 0.661; H -2.403 5.280 0.383; H -1.347 6.292 -0.147"}, {"species": "[Ru(C₅H₇O₂)(OH)(H₂O)₃]", "spin": "singlet", "spins_tried": ["singlet"], "coordination_number": 6, "shape": "octahedral", "opposite_each_other": ["H₂O and OH", "H₂O and carbonyl O of C₅H₇O₂", "H₂O and carbonyl O of C₅H₇O₂"], "bonds_to_the_centre": [{"donor": "carbonyl O of C₅H₇O₂", "B3LYP-D4_lengths_Å": [2.021, 2.022], "ωB97M-V_bond_orders": [0.41, 0.4]}, {"donor": "OH", "B3LYP-D4_lengths_Å": [2.066], "ωB97M-V_bond_orders": [0.45]}, {"donor": "H₂O", "B3LYP-D4_lengths_Å": [2.19, 2.195, 2.218], "ωB97M-V_bond_orders": [0.23, 0.23, 0.22]}], "ωB97M-V_charges_e": {"Ru": 0.87, "C₅H₇O₂": -0.57, "OH": -0.69, "H₂O, on average": 0.13}, "most_positive_proton": {"on": "O", "ωB97M-V_charge_e": 0.429, "B3LYP-D4_bond_length_Å": 0.971}, "ωB97M-V_levels_eV": {"highest filled": -7.088, "lowest empty": 0.65}, "ωB97M-V_dipole_D": 6.96, "ωB97M-V_SMD_solvation_energy_kJ_per_mol": -133.5, "CCSD_T1_diagnostic": 0.0184, "B3LYP-D4_zero_point_energy_kJ_per_mol": 522.7, "symmetry_number": 1, "searched": {"relaxations by the learned potential": 220, "constitutions ranked by DFT": 22, "forms that DFT began to relax": 9}, "B3LYP-D4_harmonic_wavenumbers_cm⁻¹": "44 57 62 79 92 95 114 122 124 130 147 151 165 178 187 234 239 250 264 299 324 339 342 434 456 461 520 529 538 561 609 615 625 644 678 689 778 808 946 962 1023 1033 1034 1037 1224 1291 1363 1368 1406 1424 1425 1428 1463 1543 1550 1584 1588 1592 3028 3029 3100 3100 3149 3149 3205 3708 3731 3734 3786 3795 3806 3808", "B3LYP-D4_atoms_Å": "Ru 0.000 0.000 0.000; C -1.023 3.364 2.488; C -1.010 1.962 1.930; O -0.205 1.775 0.947; C -1.851 0.983 2.497; C -1.989 -0.369 2.121; C -2.960 -1.252 2.866; O -1.347 -0.947 1.171; H -0.011 3.640 2.826; H -1.304 4.077 1.695; H -1.722 3.471 3.328; H -2.474 1.312 3.329; H -3.483 -0.712 3.666; H -3.705 -1.660 2.162; H -2.424 -2.110 3.303; O 1.620 -0.605 1.130; O 0.332 -1.881 -1.070; O -1.692 0.626 -1.290; O 1.468 0.986 -1.301; H -2.511 0.170 -1.036; H 1.381 -0.614 2.068; H 1.597 0.535 -2.151; H -0.426 -2.489 -1.031; H -1.888 1.569 -1.164; H 2.342 0.965 -0.876; H 1.041 -2.337 -0.584", "its_clusters_with_outer_waters": [{"hydrogen_bonds_given_to_the_outer_waters": 6, "hydrogen_bonds_taken_from_them": 8, "ωB97M-V_charge_on_them_e": -0.13, "B3LYP-D4_bonds_to_the_centre_Å": {"carbonyl O of C₅H₇O₂": [2.038, 2.053], "OH": [2.112], "H₂O": [2.187, 2.188, 2.194]}, "ωB97M-V_chemical_potential_less_that_with_no_outer_waters_kJ_per_mol": -40.8}], "the_first_cluster's_B3LYP-D4_atoms_Å": "Ru 0.000 0.000 0.000; C -1.438 3.689 1.735; C -1.360 2.225 1.387; O -0.440 1.912 0.549; C -2.278 1.324 1.964; C -2.407 -0.056 1.731; C -3.500 -0.823 2.428; O -1.656 -0.756 0.948; H -0.477 4.016 2.165; H -1.598 4.279 0.818; H -2.244 3.906 2.447; H -2.998 1.757 2.657; H -4.198 -0.161 2.956; H -4.055 -1.431 1.695; H -3.054 -1.522 3.155; O 1.076 -0.232 1.802; O 0.597 -2.014 -0.612; O -1.053 0.214 -1.905; O 1.782 0.814 -0.987; H -1.922 -0.259 -1.852; H 0.534 0.090 2.537; H 2.241 0.105 -1.495; H -0.113 -2.544 -1.070; H -1.233 1.176 -2.067; H 2.409 1.076 -0.262; H 0.878 -2.517 0.189; O -0.593 -3.311 -4.567; H -0.211 -2.406 -4.445; H 0.153 -3.863 -4.847; O 2.537 -1.417 -2.354; H 3.347 -1.946 -2.391; H 1.934 -1.849 -1.697; O 3.151 1.227 1.287; H 2.356 0.685 1.619; H 3.032 2.116 1.650; O 1.320 -2.782 1.880; H 1.292 -1.761 1.962; H 2.204 -3.073 2.144; O -1.827 -5.374 -0.166; H -1.153 -6.061 -0.052; H -1.648 -4.711 0.552; O -1.294 -3.367 -1.926; H -1.464 -4.226 -1.471; H -1.048 -3.534 -2.867; O 0.417 -0.810 -4.015; H -0.146 -0.448 -3.288; H 1.253 -1.057 -3.559; O -1.365 -3.448 1.709; H -1.573 -2.547 1.374; H -0.401 -3.394 1.883; O 1.475 2.837 -2.925; H 1.438 2.370 -3.793; H 1.649 2.133 -2.261; O -1.115 2.919 -2.025; H -0.899 2.834 -1.076; H -0.223 2.997 -2.446; O 1.171 1.476 -5.327; H 0.905 0.611 -4.926; H 1.992 1.290 -5.806; O -3.136 -1.442 -1.400; H -2.861 -1.308 -0.472; H -2.574 -2.208 -1.676"}], "notes_on_the_results": {"doubts": ["[Ru(C₅H₇O₂)(H₂O)₄]⁺: It has an imaginary wavenumber of 144i cm⁻¹, which was counted as real, so it may not be a minimum."]}, "run_times": ["a search by a learned potential (OrbMol-v2, with a cheap continuum), with single points by B3LYP-D4 in C-PCM water in PySCF (30 atoms): 384 s on 16 vCPUs (Intel Xeon).", "relaxation of the likeliest forms by B3LYP-D4 in C-PCM water, in PySCF, 3 runs (26 to 27 atoms): 242 to 1,227 s each on 8 vCPUs (AMD EPYC, Intel Xeon).", "a search by a learned potential (OrbMol-v2, with a cheap continuum), with single points and forces by B3LYP-D4 in C-PCM water in PySCF, 3 runs (29 to 30 atoms): 543 to 873 s each on 16 vCPUs (AMD EPYC, Intel Xeon).", "a search by a learned potential (OrbMol-v2, with a cheap continuum), with single points by B3LYP-D4 in C-PCM water in PySCF (3 atoms): 18 s on 8 vCPUs (AMD EPYC).", "relaxation of the likeliest forms by B3LYP-D4 in C-PCM water, in PySCF (3 atoms): 17 s on 4 vCPUs (AMD EPYC).", "vibrations by B3LYP-D4 in C-PCM water, in PySCF (3 atoms): 5 s on 4 vCPUs (AMD EPYC).", "def2-TZVPD single points in PySCF, in four functionals in SMD water, and in ωB97M-V also in C-PCM and a vacuum, 7 runs (3 to 27 atoms): 11 to 1,630 s each on 4 vCPUs (AMD EPYC, Intel Xeon).", "vibrations by B3LYP-D4 in C-PCM water, in PySCF, 2 runs (26 to 27 atoms): 899 to 1,114 s each on 16 vCPUs (AMD EPYC, Intel Xeon).", "a search of outer waters by a learned potential (OrbMol-v2, with a cheap continuum), 2 runs (62 to 63 atoms): 1,236 to 1,397 s each on 32 vCPUs (AMD EPYC).", "relaxation with outer waters by B3LYP-D4 in C-PCM water, in PySCF, 2 runs (62 to 63 atoms): 1,094 to 1,277 s each on 16 vCPUs (AMD EPYC).", "vibrations with outer waters by B3LYP-D4 in C-PCM water, in PySCF, 6 runs (62 to 63 atoms): 2,291 to 3,450 s each on 32 vCPUs (AMD EPYC, Intel Xeon).", "def2-TZVPD single points in PySCF, in three functionals in SMD water, 2 runs (62 to 63 atoms): 1,441 to 1,710 s each on 32 vCPUs (AMD EPYC)."]}